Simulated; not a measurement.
{"formula": "TbNiIn", "space_group": "P-62m", "property": "Bader charges", "method": {"name": "r²SCAN, with Bader's analysis of the density", "program": "our DFT code", "known_error": "In our tests on ten compounds of lanthanides with 4f in the core, our DFT code's charge on the lanthanide was 0.03 to 0.08 e higher than VASP's, and no other element's differed by more."}, "notes": ["Sites are numbered by element in the order of the structure's list, and are given only where an element's atoms differ by 0.05 e or more.", "A Bader charge is not an oxidation state: in a salt it's usually smaller, and in an alloy it also counts how the atoms share the space.", "Our own script averages the atoms' charges, and gives any maximum of the density on a bond between two like atoms of a non-metal or metalloid to those atoms.", "Electrons between the atoms, as in an electride, count as an atom's unless the density has a maximum there.", "The remaining notes are on the crystal's structure and ground state.", "Tb is calculated as trivalent, with its 4f electrons held in the core, so their moment and levels are left out. Its PAW file is pslibrary's, regenerated with an added f projector that was set by agreement with VASP."], "caution": "The crystal's structure or ground state is in some doubt; see the notes after the results.", "values": {"mean_charges_e": {"Tb": 1.44, "Ni": -1.06, "In": -0.38}, "charges_of_unlike_sites_e": {"Ni1": -0.83, "Ni2": -1.18}, "mean_basin_volumes_Å3": {"Tb": 17.6, "Ni": 19.4, "In": 23.0}}, "structure": {"cell": {"a": 7.425, "c": 3.77}, "sites": [["Tb", "3f", 0.4119, 0, 0], ["Ni", "1a", 0, 0, 0], ["Ni", "2d", "1/3", "2/3", 0.5], ["In", "3g", 0.7472, 0, 0.5]], "relaxed_in": "r²SCAN", "starting_structure": "a calculated one from the Materials Project"}, "ground_state": {"method": "r²SCAN", "program": "our DFT code", "energy_above_hull_meV_per_atom": 5, "magnetic_order_without_4f_moments": "none"}, "notes_on_the_results": {"notes": ["The remaining notes are on the crystal's structure and ground state.", "Learned potentials relaxed some other structures of this formula and put them higher, and DFT didn't calculate them, so one may still be lower."]}, "run_times": {"this_property": ["Our DFT code, r²SCAN single point with Bader charges (9 atoms, 637 k-points): 47 s on 4 vCPUs (AMD EPYC)."]}}